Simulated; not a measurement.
{"property": "energy of a planar fault", "host": "InP", "host_structure": "wurtzite", "fault": "prismatic stacking fault on (1 1 -2 0), with a shift of 1/2[1 -1 0 1]", "series": ["The prismatic stacking fault on (1 1 -2 0), with a shift of 1/2[1 -1 0 1] in wurtzite crystals", "Planar faults in wurtzite InP"], "definition": "The energy is the excess over the perfect crystal, for each unit of the fault's area.", "method": "r²SCAN, with plane waves and PAW, in a periodic cell of 56 atoms with no vacuum, and one fault in its 29 Å. The learned potential PET-MAD relaxed 4 shaken starts, and 4 in cells doubled in the plane. r²SCAN relaxed the ideal structure, the potential's lowest and a shake of the best, with the atoms and the cell's third vector free. No atom was added or removed. The plane waves faded out smoothly about a cutoff of 360 eV, with Gaussian smearing of 0.01 eV, and energies are taken to zero width. It was relaxed on 4×4×2 (generalised) k-points, and its energy is on 7×7×1 (generalised). The DFT code's search for lower electronic states ran on each final structure, and included magnetic ones. HSE06, PBEsol and LDA repeated it as single points on r²SCAN's structures, at 300, 300 and 300 eV. The structures were scaled by 0.995 for PBEsol and 0.986 for LDA, which brings the pure host to that functional's own volume. HSE06 took the coarser mesh, and its energies add r²SCAN's change from that to the finer one. TASK gave band edges alone. There is no spin–orbit coupling, and no vibration or temperature. Neighbours are listed out to 3.12 Å, or to 1.22 times the nearest one's distance if that is more.", "known_errors": "Boundaries of this sort haven't been checked against measurements. Cells half as long again moved 14 faults' energies by 1.2 mJ/m² (0.5%) on average, and at most by 9 (2.5%). A search with about three times the starts changed none of 19 boundaries drawn at random.", "fault_energy_mJ_per_m2": {"r2SCAN": 403, "HSE06": 386, "PBEsol": 373, "LDA": 407}, "agreement": "The methods agree on the sign. They span 34, or 9% of their mean size.", "band_edges": {"about": "These are one-electron levels of the repeated cell, with no exciton. Each shift is from the perfect crystal's edge, aligned by the atoms' potentials midway between faults, and a narrowing over the gap means that the bands overlap. r²SCAN looked for the edges at the crystal's valleys and along lines of the plane's zone, and the other functionals took its best k-points, which are in the cell's first two reciprocal vectors. A share is a level's within 4 Å of a fault's middle, where 29% of the atoms lie. A level that the fault binds weakly or repels depends on the faults' spacing. A shift away from the gap comes from the repetition, and a lone fault has none. Against 12 measured falls of an exciton's energy at stacking faults, HSE06's narrowing had a median error of 23% (0.03 eV). It was within 15% for six of seven faults in 4H-SiC and 78% too large for the (4,1) fault, and 31 to 52% too small in GaN, ZnO and GaAs. Other boundaries' levels weren't checked. Cells half as long again moved five narrowings by 0.02 eV (14%) on average, and more than doubled 3C-SiC's, which is polar.", "HSE06": {"perfect_gap_eV": 1.413, "narrowing_eV": 0.046, "last_filled_level": {"shift_eV": 0.056, "share_near_a_fault": 0.5, "k_in_the_plane": [0.0, 0.0]}, "first_empty_level": {"shift_eV": 0.01, "share_near_a_fault": 0.27, "k_in_the_plane": [0.0, 0.0]}}, "r2SCAN": {"perfect_gap_eV": 1.1, "narrowing_eV": 0.048, "last_filled_level": {"shift_eV": 0.055, "share_near_a_fault": 0.5, "k_in_the_plane": [0.0, 0.0]}, "first_empty_level": {"shift_eV": 0.007, "share_near_a_fault": 0.28, "k_in_the_plane": [0.0, 0.0]}}, "TASK": {"perfect_gap_eV": 1.903, "narrowing_eV": 0.061, "last_filled_level": {"shift_eV": 0.069, "share_near_a_fault": 0.53, "k_in_the_plane": [0.0, 0.0]}, "first_empty_level": {"shift_eV": 0.008, "share_near_a_fault": 0.27, "k_in_the_plane": [0.0, 0.0]}}, "agreement_on_the_narrowing": "The methods agree on the sign. They span 0.015, or 29% of their mean size."}, "at_the_fault_r2SCAN": {"energy_for_each_cell_of_the_plane_meV": 1244.0, "area_of_that_cell_ang2": 49.43, "on_the_coarser_mesh_mJ_per_m2": 405, "expansion_along_the_normal_ang": 0.271, "nearest_inequivalent_atoms": [{"element": "P", "height_ang": -5.37, "neighbours_ang": "2 In at 2.554, 2 In at 2.561", "bader_charge_e": -0.98}, {"element": "P", "height_ang": -3.32, "neighbours_ang": "1 In at 2.532, 1 In at 2.539, 2 In at 2.553", "bader_charge_e": -0.97}, {"element": "In", "height_ang": -3.3, "neighbours_ang": "1 P at 2.529, 1 P at 2.539, 1 P at 2.551, 1 P at 2.562", "bader_charge_e": 0.99}, {"element": "In", "height_ang": -1.29, "neighbours_ang": "1 P at 2.532, 1 P at 2.562, 1 P at 2.588, 1 P at 2.596", "bader_charge_e": 0.98}, {"element": "P", "height_ang": 1.15, "neighbours_ang": "1 In at 2.529, 1 In at 2.562, 1 In at 2.588, 1 In at 2.596", "bader_charge_e": -0.99}, {"element": "In", "height_ang": 1.22, "neighbours_ang": "1 P at 2.532, 1 P at 2.562, 1 P at 2.588, 1 P at 2.596", "bader_charge_e": 0.98}, {"element": "In", "height_ang": 3.22, "neighbours_ang": "1 P at 2.529, 1 P at 2.539, 1 P at 2.551, 1 P at 2.562", "bader_charge_e": 0.99}, {"element": "P", "height_ang": 3.25, "neighbours_ang": "1 In at 2.532, 1 In at 2.539, 2 In at 2.553", "bader_charge_e": -0.97}, {"element": "P", "height_ang": 5.3, "neighbours_ang": "2 In at 2.554, 2 In at 2.561", "bader_charge_e": -0.98}, {"element": "In", "height_ang": 5.32, "neighbours_ang": "3 P at 2.554, 1 P at 2.561", "bader_charge_e": 0.98}]}, "starts_on_the_coarser_mesh_r2SCAN": [{"start": "the ideal structure", "atoms": 56, "energy_mJ_per_m2": 405, "sideways_move_from_the_ideal_ang": 0.0, "ended": "as the one given"}, {"start": "the potential's lowest", "atoms": 56, "energy_mJ_per_m2": 405, "sideways_move_from_the_ideal_ang": 0.0}, {"start": "a shake of the best", "atoms": 56, "energy_mJ_per_m2": 405, "sideways_move_from_the_ideal_ang": 0.0}], "perfect_crystal_r2SCAN": {"space_group": "P6_3mc (186)", "unstrained_cell_to_which_the_indices_refer": {"a_ang": 4.169, "b_ang": 4.169, "c_ang": 6.846, "alpha": 90.0, "beta": 90.0, "gamma": 120.0}, "bulk_modulus_at_fixed_shape_and_sites_GPa": 68, "unstrained_gap_eV": 1.1, "atoms": [{"element": "In", "neighbours_ang": "3 P at 2.556, 1 P at 2.564", "bader_charge_e": 0.98}, {"element": "P", "neighbours_ang": "3 In at 2.556, 1 In at 2.564", "bader_charge_e": -0.98}]}, "structure_r2SCAN": {"space_group": "Iba2 (45)", "cell_ang": [[6.845, 0.0, 0.0], [0.0, 7.221, 0.0], [-3.423, -3.61, 29.454]], "atoms_ang": ["In -0.010 1.202 0.926", "In 3.413 6.019 0.926", "P 4.272 1.205 0.927", "P 0.849 6.016 0.927", "In -0.010 4.812 3.011", "In 3.413 2.409 3.011", "P 4.272 4.816 3.011", "P 0.849 2.405 3.011", "In -0.010 1.199 5.094", "In 3.413 6.021 5.094", "P 4.272 1.208 5.097", "P 0.849 6.013 5.097", "In -0.010 4.807 7.181", "In 3.413 2.414 7.181", "P 4.272 4.822 7.180", "P 0.849 2.399 7.180", "In -0.015 1.180 9.254", "In 3.408 6.041 9.254", "P 4.270 1.222 9.272", "P 0.847 5.999 9.272", "In -0.016 4.776 11.351", "In 3.407 2.445 11.351", "P 4.280 4.829 11.328", "P 0.857 2.392 11.328", "In -0.002 1.139 13.354", "In 3.421 -1.139 13.354", "P 4.288 1.298 13.426", "P 0.865 -1.298 13.426", "In 3.421 1.139 15.868", "In -0.002 -1.139 15.868", "P 0.865 1.298 15.796", "P 4.288 -1.298 15.796", "In 3.407 4.776 17.870", "In -0.016 2.445 17.870", "P 0.857 4.829 17.894", "P 4.280 2.392 17.894", "In 3.408 1.180 19.967", "In -0.015 -1.180 19.967", "P 0.847 1.222 19.950", "P 4.270 -1.222 19.950", "In 3.413 -2.414 22.040", "In -0.010 2.414 22.040", "P 0.849 -2.399 22.041", "P 4.272 2.399 22.041", "In 3.413 1.199 24.128", "In -0.010 -1.199 24.128", "P 0.849 1.208 24.125", "P -2.574 -1.208 24.125", "In 3.413 -2.409 26.210", "In -0.010 2.409 26.210", "P 0.849 -2.405 26.211", "P -2.573 2.405 26.211", "In 3.413 1.202 28.296", "In -0.010 -1.202 28.296", "P 0.849 1.205 28.295", "P -2.573 -1.205 28.295"]}, "run_times": ["r²SCAN relaxation of the perfect crystal, in the DFT code (4 atoms): 10 s on 8 vCPUs (AMD EPYC).", "a search of a boundary's structures on the learned potential PET-MAD (56 atoms): 37 s on 16 vCPUs (Intel Xeon).", "r²SCAN relaxation of a fault, with single points of it and of the perfect crystal, in the DFT code (56 atoms): 1,039 s on 16 vCPUs (AMD EPYC 9755).", "HSE06 single points on r²SCAN's structures, in the DFT code (56 atoms): 887 s on 16 vCPUs (Intel Xeon).", "PBEsol search for the perfect crystal's volume, in the DFT code (4 atoms): 5 s on 8 vCPUs (AMD EPYC).", "PBEsol single points on r²SCAN's structures, in the DFT code (56 atoms): 53 s on 16 vCPUs (AMD EPYC).", "LDA search for the perfect crystal's volume, in the DFT code (4 atoms): 5 s on 8 vCPUs (AMD EPYC).", "LDA single points on r²SCAN's structures, in the DFT code (56 atoms): 81 s on 16 vCPUs (AMD EPYC).", "TASK single points on r²SCAN's structures, in the DFT code (56 atoms): 361 s on 16 vCPUs (Intel Xeon)."]}